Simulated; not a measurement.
{"formula": "Hf2Co2In", "space_group": "Immm", "property": "magnetic ordering temperature, exchange couplings and magnons", "method": {"name": "r²SCAN linear response, with a classical Monte Carlo", "program": "The DFT code and UppASD 6.0.2"}, "notes": ["The spins are turned slightly, with all the electrons free to relax, and the energy is mapped on E = −Σ J e·e over pairs of unit vectors, so a positive J favours parallel spins.", "The Curie–Weiss temperature is much rougher than an ordering temperature, and can have the wrong sign where couplings compete.", "A coupling's neighbours are the number of such pairs that an atom of its first site has, on average.", "The values leave out spin–orbit coupling.", "The remaining notes are on the crystal's structure and ground state.", "r²SCAN puts the magnetic metals Cr, Fe and Co too low in energy beside many of their compounds, so one that has been made can seem unstable, most of all where that element is among its competing phases.", "r²SCAN can give a metal moments that are too large, or that the real one lacks, and can choose the wrong order."], "caution": "Some of these results are doubtful; see the notes after them.", "structure": {"cell": {"a": 4.226, "b": 5.327, "c": 7.504}, "sites": [["Hf", "4i", 0, 0, 0.2923], ["Co", "4g", 0, 0.295, 0], ["In", "2b", 0, 0.5, 0.5]], "relaxed_in": "r²SCAN", "starting_structure": "a guess, made by putting other elements into a known structure and scaling its cell"}, "values": {"curie_temperature_K": 142, "mean_field_temperature_K": 551, "curie_weiss_temperature_K": 551, "model_keeps_the_order": true, "magnon_bandwidth_meV": 755, "spin_wave_stiffness_meV_Å2": 453, "exchange_stiffness_pJ_per_m": 3.3, "mean_spins_with_what_they_induce_μB": {"Co": 0.77}, "chief_couplings": [{"pair": "Co–Co", "distance_Å": 2.18, "neighbours": 1, "J_meV": 120.3}, {"pair": "Co–Co", "distance_Å": 3.14, "neighbours": 1, "J_meV": 5.3}, {"pair": "Co–Co", "distance_Å": 4.23, "neighbours": 2, "J_meV": 3.2}, {"pair": "Co–Co", "distance_Å": 4.33, "neighbours": 4, "J_meV": -3.2}, {"pair": "Co–Co", "distance_Å": 5.06, "neighbours": 8, "J_meV": 1.6}, {"pair": "Co–Co", "distance_Å": 5.27, "neighbours": 2, "J_meV": 2.0}]}, "ground_state": {"method": "r²SCAN", "program": "dft", "energy_above_hull_meV_per_atom": 133, "magnetic_order": "ferromagnetic", "kind_of_order_is_decided_in_this_method": false}, "notes_on_the_results": {"notes": ["In this calculation it is a metal. The moment on Hf (0.26 μB) counts as induced, and not as a spin. Induced moments are by Hirshfeld's partitioning.", "All of one atom's couplings add up to: Co +143 meV. The model fades them out between 12 and 24 Å, and each sum is of the faded ones, though the chief couplings are given whole.", "In the model this order is stable against every small turn, so no spiral, canting or other order lies lower.", "Moments this small change their size as they turn, which the model leaves out, so the temperatures may be wrong by a factor of two or more.", "The magnons are from linear spin-wave theory without anisotropy. Their stiffness is the geometric mean of three principal values that run from 170 to 830 meV Å². The higher magnons would be broadened by the electrons' spin flips. The model holds these small moments at a fixed size, so its magnons may be far off.", "The response is on a k-mesh of 1,440 points, with a smearing of 0.1 eV.", "A metal's distant couplings converge slowly. In our test on 142 metals of up to 16 atoms, by the force theorem, a k-mesh 1.5 times as fine, with the couplings faded out by 36 Å, changed the mean-field temperature by a median 1%. It changed those stiffnesses and magnon speeds that we would give as values by a median 3%, and one in ten by over 14%, and it reversed the order's stability against small turns in 9 of the metals.", "The remaining notes are on the crystal's structure and ground state.", "Another structure of this formula, one built by analogy with a form of Hf₂Ni₂In, in space group P4/mbm, lies 96 meV per atom below the crystal.", "The magnetic order is undecided, since the lowest states are too close to rank with confidence."]}, "run_times": {"this_property": ["r²SCAN single point (5 atoms, 192 k-points, spin-polarised, light settings): 9 s on 4 vCPUs (Intel Xeon).", "r²SCAN single point with exchange couplings (5 atoms, 1,440 k-points, spin-polarised): 19 min on 8 vCPUs (Intel Xeon).", "UppASD, classical Heisenberg Monte Carlo temperature scan with the model's ground state and spin waves (2 spins and 1,363 couplings per cell, supercells of some thousands of spins): 4.6 min on 4 vCPUs (AMD EPYC).", "Together these used 2.8 vCPU-hours."]}}